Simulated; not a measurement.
{"formula": "La2IrAu", "space_group": "R-3m", "property": "Mössbauer parameters", "of": {"nucleus": "193Ir"}, "method": {"name": "r²SCAN", "program": "dft", "known_error": "These runs use's own PAW data, which differ from the ground state's."}, "notes": ["Spin–orbit coupling is left out, which can move the gradients at and beside Ir and Au. In our tests it moved some heavy elements' by next to nothing, and Bi's in Bi₂Se₃ by over half."], "structure": {"cell": {"a": 4.24, "c": 21.576}, "sites": [["La", "6c", 0, 0, 0.261], ["Ir", "3a", 0, 0, 0], ["Au", "3b", 0, 0, 0.5]], "relaxed_in": "r²SCAN", "starting_structure": "a calculated one from the Alexandria database"}, "values": {"sites": {"Ir": {"isomer_shift_mm_per_s": 3.67, "quadrupole_splitting_mm_per_s": -0.61, "Vzz_1e21_V_per_m2": -3.99, "asymmetry": 0, "Vzz_axis": "along c"}}}, "ground_state": {"method": "r²SCAN", "program": "dft", "energy_above_hull_meV_per_atom": 39, "magnetic_order": "none"}, "notes_on_the_results": {"notes": ["The parameters are for atoms at rest. Velocities are for the γ ray of 73 keV. The splitting has the sign of eQVzz, for the ground level's tabulated quadrupole moment Q of +751 mb (Stone, IAEA, INDC(NDS)-0833, 2021).", "By Löwdin's projections in the DFT code, Ir's d orbitals hold 8.19 electrons, and dxy + dx²−y² − (dxz + dyz)/2 − dz² is −0.04, with z along the axis of Vzz. These counts move charge from anions to cations, so they compare only between sites with like neighbours, and to about 0.03 electron. A positive imbalance makes Vzz more positive, but uneven p orbitals, which aren't counted, often outweigh it.", "The isomer shift is against Ir metal, from the density at the nucleus by a straight line that is fitted to the measured shifts of 7 sites. So few sites make the known error itself unsure, and five of them are complex ions, which we calculated in salts of our own choice.", "The remaining notes are on the crystal's structure and ground state.", "The crystal lies 39 meV per atom above another structure of this formula, one from our own calculations in space group C2/m."]}, "run_times": {"this_property": ["r²SCAN single point with electric field gradients (4 atoms, 8,788 k-points): 82 s on 4 vCPUs (Intel Xeon).", "r²SCAN single point with electric field gradients on a coarser k-mesh as a check (4 atoms, 4,000 k-points): 57 s on 4 vCPUs (Intel Xeon).", "r²SCAN single point (4 atoms, 2,048 k-points): 27 s on 4 vCPUs (AMD EPYC).", "Together these used 11 vCPU-minutes."]}}